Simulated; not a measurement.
{"formula": "Pt7Ga", "space_group": "Fm-3m", "property": "electric field gradients and quadrupole couplings", "method": {"name": "r²SCAN", "program": "dft", "known_error": "These runs use's own PAW data, which differ from the ground state's."}, "notes": ["The gradients are for atoms at rest. Vzz is the tensor's principal value of largest size. A site's number counts its element's sites in the structure's order.", "Spin–orbit coupling is left out, which can move the gradients at and beside Pt. In our tests it moved some heavy elements' by next to nothing, and Bi's in Bi₂Se₃ by over half."], "structure": {"cell": {"a": 7.855}, "sites": [["Pt", "4a", 0, 0, 0], ["Pt", "24d", 0, 0.25, 0.25], ["Ga", "4b", 0.5, 0.5, 0.5]], "relaxed_in": "r²SCAN", "starting_structure": "a calculated one from the Alexandria database"}, "values": {"sites": {"Pt1": {"Vzz_1e21_V_per_m2": 0.0}, "Pt2": {"Vzz_1e21_V_per_m2": 5.49, "asymmetry": 0.63, "Vzz_axis": "along ⟨110⟩ (towards a neighbouring Ga)"}, "Ga": {"Vzz_1e21_V_per_m2": 0.0}}}, "ground_state": {"method": "r²SCAN", "program": "dft", "energy_above_hull_meV_per_atom": 14, "magnetic_order": "none"}, "notes_on_the_results": {"notes": ["By Löwdin's projections in the DFT code, Pt2's d orbitals hold 8.96 electrons, and dxy + dx²−y² − (dxz + dyz)/2 − dz² is −0.04, with z along the axis of Vzz. These counts move charge from anions to cations, so they compare only between sites with like neighbours, and to about 0.03 electron. A positive imbalance makes Vzz more positive, but uneven p orbitals, which aren't counted, often outweigh it.", "The gradient at Pt2 is what is left of large parts that cancel.", "We haven't compared a gradient at Pt2 with measurement, so the known error doesn't cover it."]}, "run_times": {"this_property": ["r²SCAN single point with electric field gradients (8 atoms, 15×15×15 k-mesh): 21 s on 4 vCPUs (Intel Xeon).", "r²SCAN single point with electric field gradients on a coarser k-mesh as a check (8 atoms, 12×12×12 k-mesh): 20 s on 4 vCPUs (Intel Xeon).", "r²SCAN single point (8 atoms, 9×9×9 k-mesh): 13 s on 4 vCPUs (AMD EPYC).", "Together these used 3.6 vCPU-minutes."]}}